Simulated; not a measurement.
{"formula": "C3H5BrCuN3S", "space_group": "P2_1/c", "property": "effective masses", "method": {"name": "r²SCAN+rVV10 without spin–orbit coupling or phonons, as the bare bands' conductivity masses, averaged over each edge's carriers at 300 K", "program": "The DFT code and BoltzTraP2 26.3.1", "known_error": "We have no test on bands as narrow as its holes', whose masses depend strongly on the functional, and whose real carriers often hop as small polarons, while in our tests the electrons' masses of 12 semiconductors were 8% off HSE06's."}, "notes": ["A carrier's mass is the harmonic mean over directions.", "The distance to the next band is the least at one k-point, among the states within 0.1 eV of the edge.", "A density-of-states mass gives the effective density of states at 300 K, and can lie under the conductivity mass where a band isn't parabolic.", "Values are capped at 50 mₑ. A heavier mass is only rough, and the interpolation's noise can make it far too light.", "Coordinates of k are in the reciprocal axes of the conventional cell.", "The remaining notes are on the crystal's structure and ground state.", "r²SCAN binds monovalent Cu in halides too weakly against divalent Cu and the metal, by 0.3 to 0.5 eV for each Cu atom in our tests against measurement. So it makes the real CuCl, CuBr and CuI unstable, and halides with less Cu too stable.", "r²SCAN+rVV10 puts Cu's and Ag's filled d levels too high, so such a compound's gap is typically 0.6 to 1.1 eV too narrow, and can close."], "caution": "Some of these results are doubtful; see the notes after them.", "values": {"electron_mass_mₑ": 2.9, "electron_masses_by_direction_mₑ": {"at 2° from the normal to the ab plane": 1.6, "along b": 3.1, "at 2° from a": 14}, "electron_density_of_states_mass_mₑ": 5.2, "effective_density_of_conduction_states_at_300_K_per_cm3": 2.9e+20, "conduction_bottom_at": "near k = (0.27, 0, −0.18)", "distance_to_the_next_conduction_band_eV": 0.0, "hole_mass_mₑ": "over 50", "hole_masses_by_direction_mₑ": {"normal to the bc plane": 41, "along b": "over 50", "along c": "over 50"}, "hole_density_of_states_mass_mₑ": 22, "effective_density_of_valence_states_at_300_K_per_cm3": 2.6e+21, "valence_top_at": "zone-boundary point k = (0.5, 0, 0)", "distance_to_the_next_valence_band_eV": 0.0}, "structure": {"cell": {"a": 5.384, "b": 13.117, "c": 10.544, "beta": 113.45}, "sites": [["Cu", "4e", 0.2435, 0.0023, 0.4884], ["C", "4e", 0.2493, 0.7343, 0.251], ["C", "4e", 0.3814, 0.1196, 0.2506], ["C", "4e", 0.4204, 0.1316, 0.052], ["N", "4e", 0.1957, 0.0633, 0.1524], ["N", "4e", 0.2187, 0.0694, 0.0287], ["N", "4e", 0.475, 0.6651, 0.3148], ["H", "4e", 0.0554, 0.0153, 0.1624], ["H", "4e", 0.1046, 0.7002, 0.156], ["H", "4e", 0.1538, 0.7477, 0.323], ["H", "4e", 0.3229, 0.6932, 0.7288], ["H", "4e", 0.4951, 0.1549, 0.9757], ["S", "4e", 0.444, 0.1314, 0.4212], ["Br", "4e", 0.1666, 0.0747, 0.6888]], "relaxed_in": "r²SCAN+rVV10", "starting_structure": "a measured one from the Crystallography Open Database"}, "ground_state": {"method": "r²SCAN+rVV10", "program": "dft", "energy_above_hull_meV_per_atom": 227, "magnetic_order": "none"}, "notes_on_the_results": {"notes": ["The valence band comes within 0.02 eV of its top at a point near k = (0.27, 0, −0.18) too.", "Holes, whose edge lies at the zone-boundary point k = (0.5, 0, 0): 41.1 mₑ normal to the bc plane, 52 along b and 62 along c, with a harmonic mean of 50. Their band comes within 0.02 eV of that edge at a point near k = (0.27, 0, −0.18), where the gap counts as direct. Their density-of-states mass, with all bands and valleys, is 21.9 mₑ. At the edge's own wavevector, the next band lies 0.02 eV lower. Among the states within 0.1 eV of the edge, that vertical distance falls to zero.", "HSE06 puts a band edge in another valley, so the masses may differ from these."]}, "run_times": {"this_property": ["r²SCAN+rVV10 single point with band energies, 6 runs (56 atoms, 20 k-points): from 10 s (bands at 1 k-point) to 2.3 min (bands at 320 k-points) on 16 vCPUs (AMD EPYC), summing to 6.6 min.", "BoltzTraP2, band interpolation and Boltzmann transport (56 atoms, 12 bands, 488 irreducible k-points): 8 s on 4 vCPUs (AMD EPYC).", "Together these used 1.8 vCPU-hours."]}}